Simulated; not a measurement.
{"formula": "Cu2ZnSiSeS3", "space_group": "Cm", "property": "phonon spectrum", "method": {"name": "harmonic phonons by finite displacements in r²SCAN", "program": "The DFT code for the forces and phonopy 4.13 for the dynamical matrices, with our own scripts for the force constants, their interpolation and the sums", "known_error": "In our tests of r²SCAN on insulators without moments, the highest optical frequency at Γ, without any longitudinal shift, was typically 1.3% from the measured one (91 crystals) and the entropy at 298 K 1.2% (62), with nine in ten within about 6 and 4%, but one soft polar mode was 30% too low. Those tests had phonopy's usual interpolation, and not this one, which hasn't been tested against measurement. It's least sure for the softest sound waves, which it can make too stiff or too soft, and so for the displacements, above all in layers, chains or molecules."}, "notes": ["The force constants are from frozen waves at 6 distinct wavevectors, on a superlattice that is at least 10 Å across.", "The LO–TO splitting is from Born charges and ε∞ found by perturbation theory with r²SCAN.", "The optical frequencies at Γ are without the shift of the longitudinal modes.", "The sums over the modes are given whether or not the crystal survives to each temperature, and leave out anharmonicity and thermal expansion.", "An instability between the calculated wavevectors could be missed, as could a weak one to a uniform strain.", "The Debye temperature is that of a Debye spectrum with the same mean frequency, and can lie far from the usual one, which rests on the sound waves.", "Wavevectors q are in the reciprocal axes of the conventional cell. After ≡ comes the shortest equivalent one.", "The remaining notes are on the crystal's structure and ground state.", "r²SCAN puts Cu's and Ag's filled d levels too high, so such a compound's gap is typically 0.6 to 1.1 eV too narrow, and can close."], "structure": {"cell": {"a": 7.52, "b": 7.457, "c": 6.494, "beta": 125}, "sites": [["Cu", "4b", 0, 0.2341, 0], ["Zn", "2a", 0.4942, 0, 0.4802], ["Si", "2a", 0.9834, 0, 0.4815], ["Se", "2a", 0.3543, 0, 0.7406], ["S", "2a", 0.8759, 0, 0.7255], ["S", "4b", 0.3677, 0.2673, 0.2394]], "relaxed_in": "r²SCAN", "starting_structure": "a calculated one from the Open Quantum Materials Database"}, "values": {"has_imaginary_modes": false, "highest_frequency_cm-1": 515, "optical_frequencies_at_gamma_cm-1": [78, 79, 90, 109, 118, 118, 163, 182, 193, 216, 221, 274, 281, 285, 300, 309, 320, 338, 436, 464, 490], "highest_longitudinal_frequency_at_gamma_cm-1": 515, "frequencies_at_zone_boundary_cm-1": {"q = (1, 0, 0) ≡ (0, 1, 0)": [58, 70, 70, 75, 78, 86, 101, 104, 148, 164, 186, 205, 208, 209, 268, 274, 294, 299, 311, 323, 340, 454, 472, 501], "q = (1, 0, 1/2)": [58, 67, 69, 74, 74, 92, 104, 107, 147, 164, 188, 199, 213, 219, 264, 269, 293, 300, 306, 317, 347, 445, 481, 500], "q = (0, 0, 1/2)": [65, 66, 74, 76, 80, 98, 101, 110, 127, 158, 186, 202, 214, 222, 274, 277, 287, 297, 300, 317, 338, 445, 472, 512], "q = (1/2, 1/2, 0)": [66, 73, 75, 80, 92, 106, 116, 119, 141, 160, 184, 189, 209, 219, 270, 282, 290, 300, 306, 314, 338, 447, 482, 486], "q = (1/2, 1/2, 1/2)": [67, 69, 75, 80, 95, 104, 114, 121, 145, 160, 182, 190, 210, 219, 268, 286, 292, 301, 304, 311, 335, 441, 479, 496]}, "dispersion_cm-1": {"(ζ, 0, 0)": {"ζ = 0": [0, 0, 0, 79, 79, 90, 109, 118, 119, 166, 182, 197, 216, 222, 278, 281, 285, 302, 309, 320, 342, 459, 464, 491], "ζ = 1/4*": [34, 37, 72, 78, 83, 88, 109, 115, 119, 166, 184, 193, 216, 221, 279, 280, 285, 303, 308, 315, 341, 459, 468, 489], "ζ = 1/2*": [54, 60, 75, 84, 84, 103, 109, 115, 133, 162, 187, 188, 213, 220, 274, 284, 287, 301, 305, 310, 340, 458, 473, 490], "ζ = 3/4*": [59, 68, 73, 79, 85, 94, 103, 105, 146, 163, 188, 196, 208, 217, 270, 278, 294, 300, 304, 318, 340, 455, 473, 497], "ζ = 1": [58, 70, 70, 75, 78, 86, 101, 104, 148, 164, 186, 205, 208, 209, 268, 274, 294, 299, 311, 323, 340, 454, 472, 501]}, "(0, ζ, 0)": {"ζ = 0": [0, 0, 0, 78, 80, 91, 109, 118, 118, 163, 190, 193, 218, 221, 274, 282, 296, 300, 309, 320, 339, 436, 490, 494], "ζ = 1/4*": [28, 38, 56, 77, 86, 91, 107, 113, 125, 163, 188, 196, 211, 222, 274, 278, 290, 302, 314, 321, 338, 437, 487, 494], "ζ = 1/2*": [50, 68, 76, 76, 88, 96, 100, 120, 133, 164, 183, 200, 203, 218, 270, 274, 289, 304, 314, 323, 338, 441, 485, 493], "ζ = 3/4*": [63, 67, 71, 78, 87, 91, 100, 106, 145, 164, 184, 200, 207, 213, 268, 275, 292, 300, 313, 322, 339, 449, 477, 497], "ζ = 1": [58, 70, 70, 75, 78, 86, 101, 104, 148, 164, 186, 205, 208, 209, 268, 274, 294, 299, 311, 323, 340, 454, 472, 501]}, "(0, 0, ζ)": {"ζ = 0": [0, 0, 0, 78, 79, 90, 109, 118, 119, 165, 182, 194, 216, 221, 275, 281, 285, 301, 312, 320, 340, 439, 464, 511], "ζ = 1/8*": [24, 24, 39, 78, 79, 88, 108, 117, 118, 165, 183, 195, 217, 220, 274, 281, 285, 300, 310, 320, 340, 440, 465, 510], "ζ = 1/4*": [45, 45, 72, 78, 79, 84, 104, 114, 117, 164, 185, 198, 218, 219, 274, 280, 285, 300, 305, 319, 339, 442, 468, 511], "ζ = 3/8*": [60, 60, 75, 76, 81, 96, 101, 112, 120, 161, 186, 201, 216, 221, 274, 278, 286, 299, 301, 318, 338, 444, 471, 512], "ζ = 1/2": [65, 66, 74, 76, 80, 98, 101, 110, 127, 158, 186, 202, 214, 222, 274, 277, 287, 297, 300, 317, 338, 445, 472, 512]}}, "density_of_states": {"bin_width_cm-1": 40, "percent_of_modes": [0, 14, 18, 4, 12, 9, 7, 18, 5, 0, 0, 7, 6]}, "mean_frequency_cm-1": 221, "mean_frequency_by_element_cm-1": {"Cu": 121, "Zn": 140, "Si": 369, "Se": 169, "S": 283}, "debye_temperature_of_the_mean_frequency_K": 424, "widest_gap_cm-1": 89, "branch_groups": [{"branches": 9, "range_cm-1": [0, 148], "kinetic_energy_percent": {"Cu": 51, "Zn": 23, "S": 12, "Se": 11}}, {"branches": 1, "range_cm-1": [158, 167], "kinetic_energy_percent": {"Se": 44, "Cu": 36}}, {"branches": 4, "range_cm-1": [182, 224], "kinetic_energy_percent": {"Se": 32, "S": 24, "Cu": 16, "Zn": 15, "Si": 13}}, {"branches": 6, "range_cm-1": [264, 323], "kinetic_energy_percent": {"S": 84}}, {"branches": 1, "range_cm-1": [333, 347], "kinetic_energy_percent": {"S": 79, "Si": 11}}, {"branches": 3, "range_cm-1": [436, 515], "kinetic_energy_percent": {"Si": 63, "S": 35}}], "zero_point_energy_meV_per_atom": 41.2, "vibrational_free_energy_meV_per_atom": {"50 K": 41, "100 K": 37, "200 K": 21, "298 K": -5, "600 K": -126, "1000 K": -345}, "vibrational_entropy_J_per_K_mol_atoms": {"50 K": 3.2, "100 K": 9.8, "200 K": 21.2, "298 K": 29.6, "600 K": 46.0, "1000 K": 58.5}, "isochoric_heat_capacity_J_per_K_mol_atoms": {"50 K": 6.3, "100 K": 12.9, "200 K": 19.7, "298 K": 22.2, "600 K": 24.2, "1000 K": 24.7}, "isochoric_specific_heat_at_298_K_J_per_g_K": 0.449, "mean_on_site_force_constant_N_per_m": {"Cu": 69, "Zn": 96, "Si": 260, "Se": 162, "S": 172}, "rms_displacement_along_one_axis_at_298_K_Å": {"Cu": 0.119, "Zn": 0.106, "Si": 0.081, "Se": 0.089, "S": 0.088}, "rms_displacement_along_one_axis_at_0_K_Å": {"Cu": 0.052, "Zn": 0.048, "Si": 0.047, "Se": 0.041, "S": 0.049}, "rms_displacement_by_axis_at_298_K_Å": {"Cu": {"a": 0.116, "b": 0.124, "c": 0.115}, "Zn": {"a": 0.103, "b": 0.105, "c": 0.108}, "Si": {"a": 0.081, "b": 0.082, "c": 0.081}, "Se": {"a": 0.084, "b": 0.095, "c": 0.091}, "S": {"a": 0.09, "b": 0.088, "c": 0.086}}}, "ground_state": {"method": "r²SCAN", "program": "dft", "energy_above_hull_meV_per_atom": 10, "magnetic_order": "none"}, "notes_on_the_results": {"notes": ["For the interpolation, each force constant, apart from the dipoles' part, which is summed by Ewald's method, is shared among its pair's periodic images, with weights that fall as the seventh power of their distance, and the shares are then adjusted to meet Born and Huang's conditions of rotational invariance and zero stress. That leaves the modes at the superlattice's own wavevectors as they were calculated.", "The zone's boundary is listed only where a wave doubles the cell. The softest mode there has 66% of its kinetic energy on Cu and 26% on Se, and moves the atoms mostly along b. Cu moves furthest.", "The dispersion's lines are in the reciprocal axes of the conventional cell, and run from Γ up to the wave that doubles the primitive cell. A point with * is interpolated, which is least sure for the lowest branches, and can make a real mode imaginary, or an imaginary one real. At ζ = 0 the longitudinal modes have their shift for that direction."]}, "run_times": {"this_property": ["r²SCAN single point, 29 runs (8 atoms, 192 k-points): 29 to 42 s each on 4 vCPUs (AMD EPYC), summing to 18 min.", "r²SCAN single point, 92 runs (16 atoms, 96 k-points): 15 to 29 s each on 16 vCPUs (AMD EPYC), summing to 33 min.", "r²SCAN DFPT permittivity and Born charges with their ground state (8 atoms, 147 k-points, further k-points of its own for the field's response): 48 s on 16 vCPUs (AMD EPYC).", "phonopy, phonon spectrum and thermal properties from given force constants (8 atoms): 2 s on 4 vCPUs (Intel Xeon).", "phonopy, phonon spectrum and thermal properties from given force constants (8 atoms): 10 s on 1 vCPU (Intel Xeon).", "phonopy, phonon density of states from given force constants (8 atoms): 4 s on 1 vCPU (Intel Xeon).", "phonopy, phonon dispersion from given force constants (8 atoms): 1 s on 1 vCPU (Intel Xeon).", "Together these used 10 vCPU-hours."]}}